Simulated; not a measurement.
{"formula": "Na4AgAt5", "space_group": "R-3m", "property": "spin–orbit splittings at the band edges", "method": {"name": "r²SCAN with spin–orbit coupling", "program": "dft", "known_error": "In our tests on 11 semiconductors with no atom heavier than tellurium, r²SCAN's split-off energies were typically 5% under the measured ones (in Carrier and Wei, arXiv:cond-mat/0403409), while its gaps are usually too narrow, and its spin splittings have had only one test against measurement (Sakano et al., arXiv:1205.3005)."}, "notes": ["The bands, and so the gap, were made self-consistent with spin–orbit coupling, with no atom moved.", "The crystal has an inversion, which with time reversal keeps every level twofold, so no band's spins are split.", "Coordinates of k are in the reciprocal axes of the conventional cell.", "The remaining notes are on the crystal's structure and ground state.", "Nearly all the compounds of At from which the hull is built are copies of like elements' compounds, so a missing competing phase is likelier than usual.", "Spin–orbit coupling, left out unless a result names it, is strong in At. In our r²SCAN tests it raised four astatides' formation energies by 0.2 eV per At atom, lowered KAtF₄'s by as much, and narrowed the astatides' gaps by up to 0.9 eV.", "The gap in r²SCAN+rVV10 is typically 20 to 30% too narrow, by our tests.", "With spin–orbit coupling a gap in r²SCAN+rVV10 is usually too narrow, so it needn't be nearer the real one than the gap without."], "structure": {"cell": {"a": 4.601, "c": 56.437}, "sites": [["Na", "6c", 0, 0, 0.2007], ["Na", "6c", 0, 0, 0.3979], ["Ag", "3a", 0, 0, 0], ["At", "3b", 0, 0, 0.5], ["At", "6c", 0, 0, 0.0985], ["At", "6c", 0, 0, 0.3033]], "relaxed_in": "r²SCAN+rVV10", "starting_structure": "a guess, made by putting other elements into another crystal's structure, with its cell estimated from like compounds, by learned potentials and a fit to DFT's volumes"}, "values": {"r²SCAN_gap_without_the_coupling_eV": 2.26, "r²SCAN_gap_with_the_coupling_eV": 1.53, "valence_top_at": "zone-boundary point k = (0, 0, 1.5)", "conduction_bottom_at": "Γ", "valence_spin_splitting_meV": 0, "valence_spin_splitting_coefficient_α_eV_Å": 0, "conduction_spin_splitting_meV": 0, "conduction_spin_splitting_coefficient_α_eV_Å": 0}, "ground_state": {"method": "r²SCAN+rVV10", "program": "dft", "energy_above_hull_meV_per_atom": 17, "magnetic_order": "none"}, "notes_on_the_results": {"notes": ["Without the coupling, neither edge is a threefold level that lies clear of the other bands, so no split-off energy is given."]}, "run_times": {"this_property": ["r²SCAN single point, 2 runs (10 atoms): 10 s (25 k-points) and 25 s (128 k-points) on 4 vCPUs (Intel Xeon).", "r²SCAN single point with band energies, 2 runs (10 atoms, 25 k-points): 16 s (bands at 8 k-points) and 30 s (bands at 35 k-points) on 4 vCPUs (Intel Xeon).", "r²SCAN+SOC single point with band energies (10 atoms, 25 k-points, with a search for the band edges over many further k-points): 5.4 min on 16 vCPUs (Intel Xeon).", "Together these used 92 vCPU-minutes."]}}